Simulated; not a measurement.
{"formula": "CdRuCl6", "space_group": "C2/m", "property": "Mössbauer parameters", "of": {"nucleus": "99Ru"}, "method": {"name": "r²SCAN+rVV10", "program": "dft", "known_error": "In our tests its isomer shifts missed 11 measured ones by 0.06 mm/s on average, of a range of 1.9."}, "notes": ["The parameters are for atoms at rest. Velocities are for the γ ray of 89.4 keV. The coupling is eQVzz, for the excited level's tabulated quadrupole moment Q of +231 mb (Stone, IAEA, INDC(NDS)-0833, 2021).", "The hyperfine field rests on the calculated magnetic order, leaves out its orbital and dipolar parts, which can be as large, and isn't given as a value. In our tests on two oxides, with parallel spins, it was 0.9 and 2.9 times the measured one.", "The isomer shift is against Ru metal, from the density at the nucleus by a straight line that is fitted to the measured shifts of 11 sites. Four of those are complex ions, which we calculated in salts of our own choice. We haven't compared this nucleus's calculated couplings with measured ones.", "The gradients are those of the magnetic state, whose order, uneven filling of the orbitals or slight distortion can give a site a gradient or an asymmetry that the structure's symmetry forbids.", "The gradient at Ru depends on how its open d shell is filled, which spin–orbit coupling, left out here, can change. In our tests on four salts of Fe with nearly degenerate d orbitals, the splittings were mostly 1.6 to 3 times too large.", "The remaining notes are on the crystal's structure and ground state.", "Without a U, the gap in r²SCAN+rVV10 of a compound with moments on an open d shell can be several times too narrow.", "r²SCAN+rVV10 can choose the wrong magnetic order, or give one to a crystal that really has none."], "caution": "The crystal's structure or ground state is in some doubt; see the notes after the results.", "values": {"sites": {"Ru": {"isomer_shift_mm_per_s": -0.37, "quadrupole_coupling_mm_per_s": -1.62, "Vzz_1e21_V_per_m2": -20.8, "asymmetry": 0, "Vzz_axis": "along c", "contact_hyperfine_field_T": null}}}, "structure": {"cell": {"a": 7.545, "b": 9.776, "c": 6.49, "beta": 109.89}, "sites": [["Cd", "2a", 0, 0, 0], ["Ru", "2c", 0, 0, 0.5], ["Cl", "4i", 0.2644, 0, 0.3921], ["Cl", "8j", 0.132, 0.1668, 0.7671]], "relaxed_in": "r²SCAN+rVV10", "starting_structure": "a calculated one from the Alexandria database"}, "ground_state": {"method": "r²SCAN+rVV10", "program": "dft", "energy_above_hull_meV_per_atom": 75, "magnetic_order": "antiferromagnetic"}, "notes_on_the_results": {"notes": ["At Ru the calculation gives a contact hyperfine field of size 32.0 T.", "By Löwdin's projections, Ru's d orbitals hold 6.56 electrons, and dxy + dx²−y² − (dxz + dyz)/2 − dz² is −0.59, with z along the axis of Vzz. These counts move charge from anions to cations, so they compare only between sites with like neighbours, and to about 0.03 electron. A positive imbalance makes Vzz more positive, but uneven p orbitals, which aren't counted, often outweigh it.", "The remaining notes are on the crystal's structure and ground state.", "The ground state leaves out spin–orbit coupling, which is strong on Ru, and can change or remove the moments, and with them the order and any gap."]}, "run_times": {"this_property": ["r²SCAN+rVV10 single point with electric field gradients (16 atoms, 96 k-points, spin-polarised): 53 s on 16 vCPUs (Intel Xeon).", "r²SCAN+rVV10 single point (16 atoms, 96 k-points, spin-polarised): 34 s on 16 vCPUs (Intel Xeon).", "Together these used 23 vCPU-minutes."]}}